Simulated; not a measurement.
{"formula": "Li4Ga3Si3O12Br", "space_group": "P-43n", "property": "surface energy and band edges", "of": {"face": "(1 1 0)", "termination": "half a plane of Li2Br, with O at 0.12 Å beneath it as cut"}, "method": {"name": "r²SCAN on a slab, with HSE06 for the band edges that are marked so", "program": "dft", "known_error": "In our tests on ten faces, ionisation energies were on average 0.4 eV off in HSE06 and 0.8 in r²SCAN, and up to 1.1 and 1.7 too low (MgO), and seven faces' affinities 0.3 and 0.4 eV off on average, and up to 0.9 and 1.2; the surface energy is untested."}, "notes": ["The cut parts groups that share a corner in the crystal, and leaves the bridging O on only one of them. Such a face may bond again in a way that wasn't found, and lie much lower.", "The band edges are the crystal's own, and leave out the face's states in the gap.", "The cut leaves half of one plane on each side, and a face that ends in a whole plane can have very different values.", "The cut breaks 5.8 Li–O (1.99 Å), 3.9 Ga–O (1.83 Å) and 1.9 Li–Br (2.64 Å) bonds per nm², for the two new faces together.", "The slab is bare and stoichiometric. A learned potential (PET-OMat) chose its cut and starting positions, from which r²SCAN relaxed it, with its middle held. A reconstruction may have been missed.", "The remaining notes are on the crystal's structure and ground state.", "The gap in r²SCAN is typically 20 to 30% too narrow, by our tests."], "caution": "Some of these results are doubtful; see the notes after them.", "values": {"surface_energy_J_per_m2": 1.03, "ionisation_energy_eV": 8.06, "electron_affinity_eV": 3.3, "ionisation_energy_hse06_eV": 8.59, "electron_affinity_hse06_eV": 2.98, "gap_at_face_eV": 3.2, "filled_surface_states_above_valence_top_eV": 1.3, "empty_surface_states_below_conduction_bottom_eV": 0.25, "tensile_surface_stress_averaged_over_directions_N_per_m": -0.5, "outer_atoms_move_out_from_slab_middle_A": {"Li": {"least": -0.92, "greatest": -0.13}, "Br": -0.05}}, "structure": {"cell": {"a": 8.551}, "sites": [["Li", "8e", 0.1785, 0.1785, 0.1785], ["Ga", "6c", 0.25, 0.5, 0], ["Si", "6d", 0.25, 0, 0.5], ["O", "24i", 0.0967, 0.3725, 0.6464], ["Br", "2a", 0, 0, 0]], "relaxed_in": "r²SCAN", "starting_structure": "a calculated one from the Materials Project", "slab": {"atoms": 138, "thickness_A": 18.1, "surface_cell": {"a": 8.55, "b": 12.09, "gamma": 90.0}}}, "ground_state": {"method": "r²SCAN", "program": "dft", "energy_above_hull_meV_per_atom": 0, "magnetic_order": "none"}, "notes_on_the_results": {"notes": ["Relaxing moves O atoms by up to 1.6 Å, so the values are of a face that has rearranged, and may no longer end as it was cut.", "Another cut of this face gives 1.2 J/m², as the mean of its two sides."]}, "run_times": {"this_property": ["The learned potential PET-OMat, first guess at the structure, which DFT may not use (46 atoms): 10 s on 4 vCPUs (AMD EPYC).", "The learned potential PET-OMat, screening and relaxations of candidate slabs, 8 runs: from 7 s (at most 128 atoms) to 7.9 min (at most 200 atoms, 6 faces) on 16 vCPUs, summing to 28 min.", "r²SCAN single point, 22 runs: from 20 s (46 atoms, 72 k-points) to 22 min (230 atoms, 21 k-points, cell with vacuum) on 16 vCPUs, summing to 88 min.", "r²SCAN single point, 4 runs (46 atoms): from 36 s (24 k-points) to 84 s (28 k-points) on 4 vCPUs (Intel Xeon), summing to 4.0 min.", "r²SCAN relaxation in a fixed cell, 7 runs (cell with vacuum): from 39 s (92 atoms, 4 k-points, 7 steps) to 10 min (230 atoms, 4 k-points, 8 steps) on 16 vCPUs, summing to 25 min.", "r²SCAN single point with band energies, 3 runs (cell with vacuum): from 3.5 min (230 atoms, 4 k-points, bands at 12 k-points) to 4.4 min (138 atoms, 6 k-points, bands at 17 k-points) on 16 vCPUs, summing to 12 min.", "r²SCAN single point with band energies (46 atoms, 3×3×3 k-mesh, bands at 1 k-point): 25 s on 4 vCPUs (Intel Xeon).", "HSE06 single point with band energies (46 atoms, 3×3×3 k-mesh, bands at 1 k-point): 30 s on 32 vCPUs (Intel Xeon).", "HSE06 single point, 3 runs (cell with vacuum): from 2.6 min (92 atoms, 2 k-points) to 9.2 min (92 atoms, 6 k-points) on 16 vCPUs (Intel Xeon), summing to 15 min.", "Together these used 45 vCPU-hours.", "These runs were for 6 cuts of its faces together."]}}